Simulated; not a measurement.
{"formula": "Ag2IrCl6", "space_group": "R-3", "property": "one free layer's structure and bands, and the energy to peel it off the crystal", "method": {"name": "r²SCAN+rVV10", "program": "dft", "known_error": "Layers with moments or a Hubbard U are all but untested against measurement, and in our tests of r²SCAN+rVV10 on others its exfoliation energies lay within the wide scatter of measurements for three crystals and 35% under the one measurement for a fourth, and of gapless layers only graphene has been compared, whose work function it put 0.3 eV too low."}, "notes": ["The layer's values leave out spin–orbit coupling.", "The free layer keeps the order of spins that it has within the crystal, and no other was tried.", "Without a Hubbard U, r²SCAN can turn an insulating oxide or halide with moments into a metal, so the real layer may have a gap.", "The shortest contact between the crystal's layers is Cl–Cl.", "The layer was relaxed with about 14 Å of vacuum between its images, keeping its symmetry, and wasn't tested for distortions or unstable vibrations. Its cell is converged to about 0.3% by its stress, with any steps made between relaxations in fixed cells.", "The space group and the ground state are the bulk crystal's, as are the sizes of the errors in the later notes, though their warnings about the method hold for the layer too.", "The remaining notes are on the crystal's structure and ground state.", "Without a U, r²SCAN+rVV10 can turn an insulating oxide or halide with moments into a metal.", "The magnetic orders were compared without spin–orbit coupling, which is strong on Ir, and can change which is lowest.", "r²SCAN+rVV10 can give a metal moments that are too large, or that the real one lacks, and can choose the wrong order."], "caution": "The crystal's structure or ground state is in some doubt; see the notes after the results.", "structure": {"free_layer": {"layer_group_in_its_standard_setting": "p-31m", "cell": {"a": 6.56, "b": 6.56, "gamma": 120.0}, "columns": ["element", "x", "y", "height_Å", "moment_within_its_sphere_μB"], "atoms": [["Ag", 0.3333, 0.6667, 0.0, 0.12], ["Ag", 0.6667, 0.3333, 0.0, 0.12], ["Ir", 0.0, 0.0, 0.0, 0.29], ["Cl", 0.0, 0.7095, -1.346, 0.06], ["Cl", 0.2905, 0.2905, -1.346, 0.06], ["Cl", 0.7095, 0.0, -1.346, 0.06], ["Cl", 0.0, 0.2905, 1.346, 0.06], ["Cl", 0.2905, 0.0, 1.346, 0.06], ["Cl", 0.7095, 0.7095, 1.346, 0.06]], "relaxed_in": "r²SCAN+rVV10"}, "bulk_crystal": {"cell": {"a": 6.571, "c": 16.032}, "sites": [["Ag", "6c", 0, 0, 0.3163], ["Ir", "3a", 0, 0, 0], ["Cl", "18f", 0.0252, 0.3033, 0.0829]], "relaxed_in": "r²SCAN+rVV10", "starting_structure": "a calculated one, made by putting other elements into a structure from the Materials Project or the Crystallography Open Database and relaxing it with the learned potential PET-OMat"}}, "values": {"exfoliation_energy_meV_per_Å2": 15.9, "exfoliation_energy_meV_per_atom": 66, "layer_band_gap_eV": 0.0, "layer_states_at_fermi_level_per_eV_per_atom": 0.83, "layer_gap_of_one_spin_eV": 2.68, "layer_work_function_eV": 6.72, "layer_magnetic_order": "ferromagnetic", "layer_net_moment_μB_per_formula_unit": 1.0, "layer_thickness_between_outermost_nuclei_Å": 2.69, "layer_strain_when_freed_percent": -0.2, "layer_spacing_in_the_crystal_Å": 5.34, "shortest_contact_between_layers_Å": 3.49}, "ground_state": {"method": "r²SCAN+rVV10", "program": "dft", "energy_above_hull_meV_per_atom": 0, "magnetic_order": "ferromagnetic"}, "notes_on_the_results": {"notes": ["The layer is a half-metal, whose Fermi level lies in the gap of one spin.", "The remaining notes are on the crystal's structure and ground state.", "Spin–orbit coupling takes the ground state's density of states at the Fermi level from 0.72 to 0.97 per eV per atom. So large a change may come from a sharp peak, and is then unreliable.", "Spin–orbit coupling takes the ground state's largest spin moment from 0.31 to 0.04 μB."]}, "run_times": {"this_property": ["r²SCAN+rVV10 single point, 14 runs (9 atoms, spin-polarised): from 9 s (81 k-points, cell with vacuum) to 61 s (1,053 k-points) on 16 vCPUs (AMD EPYC), summing to 9.8 min.", "r²SCAN+rVV10 relaxation in a fixed cell, 3 runs (9 atoms, 81 k-points, spin-polarised, cell with vacuum): from 13 s (4 steps) to 21 s (5 steps) on 16 vCPUs (AMD EPYC), summing to 49 s.", "r²SCAN+rVV10 single point with band energies, 2 runs (9 atoms, 81 k-points, bands at 50 k-points, spin-polarised, cell with vacuum): 22 to 24 s each on 16 vCPUs (AMD EPYC).", "Together these used 3.0 vCPU-hours."]}}